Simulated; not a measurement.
{"formula": "MgNiP2O7", "space_group": "P-1", "property": "effective masses", "method": {"name": "r²SCAN+U without spin–orbit coupling or phonons, as the bare bands' conductivity masses, averaged over each edge's carriers at 300 K", "program": "The DFT code and BoltzTraP2 26.3.1"}, "notes": ["A carrier's mass is the harmonic mean over directions.", "The distance to the next band is the least at one k-point, among the states within 0.1 eV of the edge.", "The moments are held in their order, which a real crystal may have lost at 300 K. Another order, even of nearly the same energy, can halve or double a heavy mass.", "Values are capped at 50 mₑ. A heavier mass is only rough, and the interpolation's noise can make it far too light.", "These masses can depend strongly on the U, and with the same U two codes differed by a quarter in one of our tests. Real carriers in such a crystal may hop as small polarons, which are left out.", "The remaining notes are on the crystal's structure and ground state.", "In our tests on oxides of divalent Mn or Ni, the gap in r²SCAN with a U was mostly too narrow, by up to 1.8 eV.", "r²SCAN+U can choose the wrong magnetic order, or give one to a crystal that really has none."], "caution": "Some of these results are doubtful; see the notes after them.", "values": {"electron_mass_mₑ": "over 50", "electron_masses_by_direction_mₑ": {"at 4° from [1−11]": 43, "at 24° from [11−1]": "over 50", "at 17° from [011]": "over 50"}, "electron_density_of_states_mass_mₑ": 22, "effective_density_of_conduction_states_at_300_K_per_cm3": 2.7e+21, "distance_to_the_next_conduction_band_of_its_spin_eV": 0.0, "hole_mass_mₑ": 19, "hole_masses_by_direction_mₑ": {"at 19° from a": 12, "at 15° from [01−1]": 20, "at 7° from [1−1−1]": 47}, "hole_density_of_states_mass_mₑ": 14, "effective_density_of_valence_states_at_300_K_per_cm3": 1.3e+21, "distance_to_the_next_valence_band_of_its_spin_eV": 0.0}, "structure": {"cell": {"a": 5.445, "b": 6.357, "c": 7.289, "alpha": 82.38, "beta": 87.24, "gamma": 71.73}, "sites": [["Mg", "2i", 0.1711, 0.3433, 0.3471], ["Ni", "2i", 0.2419, 0.836, 0.7997], ["P", "2i", 0.2659, 0.8039, 0.3869], ["P", "2i", 0.3126, 0.3131, 0.9065], ["O", "2i", 0.1031, 0.649, 0.431], ["O", "2i", 0.1087, 0.0459, 0.3268], ["O", "2i", 0.1433, 0.5466, 0.8293], ["O", "2i", 0.2009, 0.1301, 0.8843], ["O", "2i", 0.3977, 0.31, 0.1039], ["O", "2i", 0.4236, 0.7215, 0.2087], ["O", "2i", 0.447, 0.7862, 0.5465]], "relaxed_in": "r²SCAN+U (U = 2.4 eV on Ni)", "starting_structure": "a calculated one from the Alexandria database"}, "ground_state": {"method": "r²SCAN+U", "program": "dft", "energy_above_hull_meV_per_atom": 4, "magnetic_order": "antiferromagnetic"}, "notes_on_the_results": {"notes": ["Electrons: 43.2 mₑ at 4° from [1−11], 170 at 24° from [11−1] and 830 at 17° from [011], with a harmonic mean of 99. Their density-of-states mass, with all bands and valleys, is 22.4 mₑ. At the edge's own wavevector, the next band of its spin lies 0.05 eV higher. Among the states within 0.1 eV of the edge, that vertical distance falls to zero.", "The magnetic cell is twice as large as the crystal's primitive cell. That folds the bands, so the next band can be the same one, brought from another wavevector."], "on_the_method": {"known_error": "We have no test on magnets or on bands as narrow as its electrons' and holes', whose masses depend strongly on the functional and the U, and whose real carriers often hop as small polarons."}}, "run_times": {"this_property": ["r²SCAN+U single point with band energies, 8 runs (44 atoms, 90 k-points, spin-polarised): from 45 s (bands at 1 k-point) to 2.5 min (bands at 160 k-points) on 16 vCPUs (AMD EPYC), summing to 15 min.", "BoltzTraP2, band interpolation and Boltzmann transport (44 atoms, 20 bands, 335 irreducible k-points): 6 s on 4 vCPUs (AMD EPYC).", "Together these used 4.0 vCPU-hours."]}}